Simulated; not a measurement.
{"formula": "Sr4Cu3Zn", "space_group": "Pmm2", "property": "electric field gradients and quadrupole couplings", "method": {"name": "r²SCAN", "program": "dft", "known_error": "In our tests on 74 crystals, 83 quadrupole couplings of various elements lay typically 10% from the measured ones, and within 25% four times in five, though small ones can be far off."}, "notes": ["The gradients are for atoms at rest. Vzz is the tensor's principal value of largest size. A coupling is the size of eQVzz/h, for the isotope's tabulated quadrupole moment Q (Stone, IAEA, INDC(NDS)-0833, 2021). A site's number counts its element's sites in the structure's order."], "caution": "Some of these results are doubtful; see the notes after them.", "values": {"sites": {"Sr1": {"Vzz_1e21_V_per_m2": -2.23, "asymmetry": 0.93, "isotope": "87Sr", "quadrupole_coupling_size_MHz": 16.4, "highest_NQR_line_MHz": 2.54}, "Sr2": {"Vzz_1e21_V_per_m2": -2.42, "asymmetry": 0.12, "isotope": "87Sr", "quadrupole_coupling_size_MHz": 17.8, "highest_NQR_line_MHz": 2.97}, "Sr3": {"Vzz_1e21_V_per_m2": -2.23, "asymmetry": 0.71, "isotope": "87Sr", "quadrupole_coupling_size_MHz": 16.5, "highest_NQR_line_MHz": 2.63}, "Sr4": {"Vzz_1e21_V_per_m2": -2.16, "asymmetry": 0.64, "isotope": "87Sr", "quadrupole_coupling_size_MHz": 15.9, "highest_NQR_line_MHz": 2.57}, "Cu1": {"Vzz_1e21_V_per_m2": -3.12, "asymmetry": 0.94, "Vzz_axis": "along b", "isotope": "63Cu", "quadrupole_coupling_size_MHz": 16.6, "highest_NQR_line_MHz": 9.44}, "Cu2": {"Vzz_1e21_V_per_m2": -3.14, "asymmetry": 0.84, "Vzz_axis": "along b", "isotope": "63Cu", "quadrupole_coupling_size_MHz": 16.7, "highest_NQR_line_MHz": 9.28}, "Cu3": {"Vzz_1e21_V_per_m2": 2.86, "asymmetry": 0.93, "Vzz_axis": "along a", "isotope": "63Cu", "quadrupole_coupling_size_MHz": 15.2, "highest_NQR_line_MHz": 8.63}, "Zn": {"Vzz_1e21_V_per_m2": 3.65, "asymmetry": 0.9, "isotope": "67Zn", "quadrupole_coupling_size_MHz": 10.8, "highest_NQR_line_MHz": 2.89}}}, "structure": {"cell": {"a": 4.512, "b": 4.417, "c": 11.674}, "sites": [["Sr", "1a", 0, 0, 0], ["Sr", "1b", 0, 0.5, 0.2868], ["Sr", "1c", 0.5, 0, 0.5035], ["Sr", "1d", 0.5, 0.5, 0.7777], ["Cu", "1a", 0, 0, 0.6893], ["Cu", "1b", 0, 0.5, 0.5912], ["Cu", "1c", 0.5, 0, 0.1945], ["Zn", "1d", 0.5, 0.5, 0.0895]], "relaxed_in": "r²SCAN", "starting_structure": "a calculated one from the Alexandria database"}, "ground_state": {"method": "r²SCAN", "program": "dft", "energy_above_hull_meV_per_atom": 34, "magnetic_order": "none"}, "notes_on_the_results": {"notes": ["By Löwdin's projections, Cu1's d orbitals hold 9.79 electrons, and dxy + dx²−y² − (dxz + dyz)/2 − dz² is +0.01, with z along the axis of Vzz; Cu2's d orbitals hold 9.79 electrons, and dxy + dx²−y² − (dxz + dyz)/2 − dz² is +0.01, with z along the axis of Vzz; Cu3's d orbitals hold 9.79 electrons, and dxy + dx²−y² − (dxz + dyz)/2 − dz² is −0.01, with z along the axis of Vzz. These counts move charge from anions to cations, so they compare only between sites with like neighbours, and to about 0.03 electron. A positive imbalance makes Vzz more positive, but uneven p orbitals, which aren't counted, often outweigh it.", "At Sr1, Sr2, Sr3, Sr4 and Zn, a coarser mesh of k-points may change the gradient by up to a quarter, or by 0.04 × 10²¹ V/m² where it is small.", "Where the asymmetry is near 1, Vzz's sign and axis say little."]}, "run_times": {"this_property": ["r²SCAN single point with electric field gradients, 2 runs (8 atoms): 31 s (800 k-points) and 46 s (1,690 k-points) on 16 vCPUs (AMD EPYC).", "r²SCAN single point (8 atoms, 384 k-points): 62 s on 4 vCPUs (AMD EPYC).", "Together these used 25 vCPU-minutes."]}}